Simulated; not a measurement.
{"formula": "Y4Ni3FeO12", "space_group": "P-1", "property": "Bader charges", "method": {"name": "r²SCAN+U (U = 2.4 eV on Ni and 2.5 eV on Fe), with Bader's analysis of the density", "program": "our DFT code", "known_error": "In our tests on over 100 crystals, our DFT code's and VASP's mean charges of an element differed by 0.01 e in the median, and by about 0.3 e at most, in perchlorates, where our DFT code's match a calculation with all the electrons."}, "notes": ["A Bader charge is not an oxidation state: in a salt it's usually smaller, and in an alloy it also counts how the atoms share the space.", "Our own script averages the atoms' charges, and gives any maximum of the density on a bond between two like atoms of a non-metal or metalloid to those atoms.", "Electrons between the atoms, as in an electride, count as an atom's unless the density has a maximum there.", "The remaining notes are on the crystal's structure and ground state.", "r²SCAN+U can choose the wrong magnetic order, or give one to a crystal that really has none."], "caution": "The crystal's structure or ground state is in some doubt; see the notes after the results.", "structure": {"cell": {"a": 5.605, "b": 5.188, "c": 7.441, "alpha": 90.13, "beta": 89.62, "gamma": 90.17}, "sites": [["Y", "2i", 0.0751, 0.5208, 0.2448], ["Y", "2i", 0.4194, 1.0193, 0.7553], ["Ni", "1a", 0, 0, 0], ["Ni", "1b", 0, 0, 0.5], ["Ni", "1e", 0.5, 0.5, 0], ["Fe", "1h", 0.5, 0.5, 0.5], ["O", "2i", 0.0297, 0.8958, 0.751], ["O", "2i", 0.1896, 0.3032, 0.9495], ["O", "2i", 0.3132, 0.8, 0.4483], ["O", "2i", 0.3111, 0.8026, 0.0511], ["O", "2i", 0.1947, 0.3059, 0.5534], ["O", "2i", 0.4702, 0.3977, 0.2499]], "relaxed_in": "r²SCAN+U (U = 2.4 eV on Ni and 2.5 eV on Fe)", "starting_structure": "a guess, made by putting other elements into another crystal's structure, and relaxing or resizing it with learned potentials"}, "values": {"mean_charges_e": {"Y": 2.25, "Ni": 1.41, "Fe": 1.93, "O": -1.26}, "mean_basin_volumes_Å3": {"Y": 11.8, "Ni": 7.6, "Fe": 6.9, "O": 11.6}}, "ground_state": {"method": "r²SCAN+U", "program": "our DFT code", "energy_above_hull_meV_per_atom": 4, "magnetic_order": "ferromagnetic"}, "notes_on_the_results": {"notes": ["The remaining notes are on the crystal's structure and ground state.", "The crystal's relaxation moved far from the starting structure.", "The crystal comes out as a metal with its U, which suits insulators: a U favours moments, and an order of charges or orbitals that would open a gap can be missed."]}, "run_times": {"this_property": ["Our DFT code, r²SCAN+U single point with Bader charges (20 atoms, 400 k-points, spin-polarised): 2.3 min on 16 vCPUs (AMD EPYC)."]}}